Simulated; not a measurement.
{"formula": "AlTaO4", "space_group": "C2/m", "property": "point defect", "of": {"defect": "Tm on Ta's site"}, "method": {"name": "r²SCAN supercell at one k-point, searched from several starting structures in PBEsol, corrected for its size, and set against HSE06's band edges, with the 4f electrons of Tm held in the core, as many as Tm³⁺ has", "program": "VASP 6.6.1, with our DFT code for the band edges and the permittivity, and pydefect 0.10.1 for the correction", "known_error": "This sort of defect wasn't checked systematically, but donors' levels deeper than 0.1 eV were 0.4 eV from measured ones on average, and anion vacancies' 0.6 eV; any level at which the 4f shell of Tm gains or loses an electron is missing, and so is any charge that needs one; formation energies were 0.5 eV off for Schottky and Frenkel pairs, nearly all in halides, and a like calculation of neutral oxygen vacancies was 0.8 eV off."}, "notes": ["Charges from +4 to −2 were calculated, in a supercell of 96 atoms whose images lie 9.9 Å apart. There, at one mean-value k-point, away from Γ, VASP relaxed 25 defect structures with PBEsol, and then, with r²SCAN, the best at each charge that the defect held. A relaxation stops, often at its first step in the second functional, once it is predicted to gain under 4 meV more in the first or 8 meV in the second, and that gain is counted. One that runs out of steps may have up to 50 meV left. The size correction (after Kumagai and Oba) uses a static permittivity of 9.0 to 13.3 by axis.", "Only the nearest neighbours are listed, so longer bonds may be left out.", "The remaining notes are on the crystal's structure and ground state.", "A real form can lie above another if it is made at high pressure or temperature. DFT can also misrank two forms, as r²SCAN puts rutile above anatase, and hcp Co above bcc.", "In a wide-gap oxide of Ti, V, Nb, Ta, Mo or W, the gap in r²SCAN is typically 0 to 15% below the measured edge of absorption, by our tests."], "caution": "Some of these results are doubtful; see the notes after them.", "structure": {"cell": {"a": 12.131, "b": 3.779, "c": 6.457, "beta": 107.69}, "sites": [["Al", "4i", 0.2009, 0, 0.3208], ["Ta", "4i", 0.1057, 0, 0.7334], ["O", "4i", 0.0576, 0, 0.3646], ["O", "4i", 0.1413, 0, 0.026], ["O", "4i", 0.2623, 0, 0.642], ["O", "4i", 0.3585, 0, 0.2974]], "relaxed_in": "r²SCAN", "starting_structure": "a measured one from the Crystallography Open Database"}, "values": {"stable_charges": null, "transition_levels": null, "formation_energy_with_fermi_level_at_valence_band_top_eV": null, "formation_energy_with_fermi_level_in_mid_gap_eV": null}, "ground_state": {"method": "r²SCAN", "program": "our DFT code", "energy_above_hull_meV_per_atom": 7, "magnetic_order": "none"}, "notes_on_the_results": {"notes": ["The band edges are HSE06's, by our DFT code, 5.7 eV apart. Aligned by the mean electrostatic potential, HSE06's valence-band top lies 0.76 eV below r²SCAN's, and its conduction-band bottom 0.33 eV above r²SCAN's, whose gap is 4.65 eV with the supercell's settings. These values leave out spin–orbit coupling, which hardly changes the ground state's gap. Unless it is said below, a deep level stays put while those edges move, so its depth changes by that edge's shift.", "The defect's levels aren't settled, since at a charge of +2 and 0 a run didn't finish or didn't settle.", "The study goes on without counting those runs of the defect, so none of the numbers below is settled. As the Fermi level rises through the gap, the defect's charge goes from +1 to −1, then −2. (+1/−1) lies 1.25 eV above the valence-band top and 4.49 eV below the conduction-band bottom. It takes more than one electron at once (negative U), and there the charge 0 lies 0.81 eV higher. (−1/−2) lies 2.45 eV above the valence-band top and 3.30 eV below the conduction-band bottom.", "At a charge of −2, it has 5 O at 1.95 to 2.34 Å, where Ta had 5 O at 1.81 to 2.15 Å. At a charge of −1, with one unpaired electron and 81% of the atoms' spin on one O, it has 6 O at 2.03 to 2.31 Å, where Ta had 6 O at 1.81 to 2.27 Å. At a charge of +1, with one unpaired electron and 88% of the atoms' spin on two O, it has 6 O at 2.05 to 2.27 Å, where Ta had 6 O at 1.81 to 2.27 Å, and one O atom has moved 2.0 Å off its site.", "Formation energy, not settled: 3.03 eV with the Fermi level in mid-gap (3.82 eV at the valence-band top and −2.71 eV at the conduction-band bottom), under the conditions of growth that favour the defect most, with chemical potentials, counted from the elements at 0 K, of −9.05 eV for Tm and −8.19 eV for Ta, in equilibrium with O₂ gas at 1000 K and 1 bar, solid Al₂O₃ from the Materials Project and solid TmTaO₄ from the Materials Project. Where the energy is below zero, the defect would form until it had moved the Fermi level.", "At a charge of −1 the defect can capture an electron from the conduction-band bottom, which frees 3.30 eV. Its luminescence isn't settled, since its levels aren't, so these numbers are only for information. The atoms then move, by 2.1 amu^½ Å in mass-weighted distance, and give 1.26 eV to phonons, so the emission peaks at 2.04 eV. Of that relaxation, 0.32 eV is the correction for the cell's size, mostly for the ions' polarisation beyond it. The motion and its forces are only those within the cell. By the forces that set off that motion, the phonons' mean energy is 65 meV, and so the Huang–Rhys factor is 19. That makes the band 0.67 eV wide at half its height in the cold, and 0.73 eV at 300 K. The two states' parabolas cross 0.83 eV up, which is the classical barrier to capture without light. Any error in HSE06's gap passes into these energies.", "At a charge of +2 and 0 at least one starting structure didn't settle, or rearranged the whole cell, and is left out. The 4f electrons of Tm are held in the core, so any band edge, level or trapping that they would bring is left out.", "The remaining notes are on the crystal's structure and ground state.", "The crystal lies 7 meV per atom above another structure of this formula, a measured one (COD 9004254) in space group Pbcn."]}, "run_times": {"this_property": ["Our DFT code, r²SCAN single point (12 atoms, 72 k-points): 5 s on 4 vCPUs (Intel Xeon Platinum 8375C).", "Our DFT code, HSE06 single point with band energies (12 atoms, 36 k-points, bands at 7 k-points): 35 s on 16 vCPUs (AMD EPYC).", "Our DFT code, r²SCAN single point with band energies (12 atoms, 128 k-points, bands at 4 k-points): 8 s on 4 vCPUs (AMD EPYC).", "Our DFT code, r²SCAN DFPT Γ-point phonons, permittivity and Born charges with their ground state (12 atoms, 72 k-points, further k-points of its own for the field's response): 15 s on 16 vCPUs (AMD EPYC).", "pydefect, finite-size charge corrections, 26 runs: 2 to 4 s each on 4 vCPUs (AMD EPYC), summing to 65 s.", "Its runs, timed or not, include those on the perfect crystal, and any on an element, but not those behind its hull of competing phases."]}}